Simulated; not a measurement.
{"formula": "BaZr4(PO4)6", "space_group": "R-3", "property": "Seebeck coefficient against doping and temperature", "of": {"carriers": "holes"}, "method": {"name": "Boltzmann equation at a constant relaxation time, on HSE06's bands with spin–orbit coupling, as our own script fitted them to its levels and r²SCAN's", "program": "The DFT code and BoltzTraP2 26.3.1", "known_error": "In our only tests with gaps over 1 eV in r²SCAN, on three oxides and TiCoSb, whose gaps reach 2.2 eV, it fell short of all 14 measured coefficients, typically by a third. Our checks add no k-points between the lines that a note describes, so a value can occasionally be off by several times what they show, above all where many bands cross near an edge, as in a supercell."}, "notes": ["Each mass is that of one parabolic band with as many holes and the same conductivity or Seebeck coefficient.", "The values without an axis are for grains of all orientations side by side.", "While one sign of carrier conducts, the coefficient depends on how the relaxation time changes with energy, and not on its length. The second set of values has scattering in proportion to the density of states, which in doped crystals missed measurements by more, nearly always falling short, and sometimes had the wrong sign.", "Doping only moves the Fermi level in the static crystal's bands, which is crude at 10²¹ per cm³. Phonon drag and polarons are left out, and whether the crystal can be so doped or so heated isn't calculated.", "The remaining notes are on the crystal's structure and ground state.", "The gap in r²SCAN is typically 20 to 30% too narrow, by our tests."], "caution": "Some of these results are doubtful; see the notes after them.", "values": {"net_doping_per_cm3": [1e+18, 1e+19, 1e+20, 1e+21], "seebeck_coefficient_microvolt_per_K": {"300 K": [779, 580, 382, 183], "600 K": [834, 636, 437, 239], "900 K": [872, 673, 475, 278]}, "seebeck_coefficient_with_scattering_by_density_of_states_microvolt_per_K": {"300 K": [795, 596, 398, 204], "600 K": [852, 653, 455, 256], "900 K": [883, 684, 486, 288]}, "seebeck_coefficient_by_axis_microvolt_per_K": {"a": {"300 K": [778, 580, 382, 183], "600 K": [839, 640, 442, 245], "900 K": [879, 680, 482, 285]}, "c": {"300 K": [779, 581, 382, 183], "600 K": [827, 628, 430, 231], "900 K": [860, 662, 463, 265]}}, "conductivity_over_relaxation_time_1e18_per_ohm_m_s": {"300 K": [0.0017, 0.017, 0.16, 1.5], "600 K": [0.0011, 0.011, 0.11, 1.0], "900 K": [0.00091, 0.0091, 0.091, 0.88]}, "conductivity_over_relaxation_time_by_axis_1e18_per_ohm_m_s": {"a": {"300 K": [0.0015, 0.015, 0.15, 1.3], "600 K": [0.001, 0.01, 0.1, 0.95], "900 K": [0.00085, 0.0085, 0.085, 0.82]}, "c": {"300 K": [0.002, 0.02, 0.2, 1.8], "600 K": [0.0013, 0.013, 0.13, 1.2], "900 K": [0.001, 0.01, 0.1, 0.98]}}, "fermi_level_below_the_valence_band_top_eV": {"300 K": [-0.2, -0.14, -0.08, -0.01], "600 K": [-0.43, -0.31, -0.19, -0.06], "900 K": [-0.67, -0.49, -0.31, -0.13]}, "conductivity_mass_in_electron_masses": {"300 K": [17, 17, 17, 19], "600 K": [25, 25, 26, 27], "900 K": [31, 31, 31, 32]}, "seebeck_mass_in_electron_masses": {"300 K": [9.1, 9.1, 9.0, 8.3], "600 K": [7.0, 7.0, 7.0, 6.7], "900 K": [6.2, 6.2, 6.2, 6.1]}, "highest_power_factor_over_relaxation_time_1e10_W_per_m_K2_s": {"300 K": 4.9, "600 K": 6.0, "900 K": 6.7}, "doping_at_that_power_factor_per_cm3": {"300 K": 9e+20, "600 K": 1e+21, "900 K": 1e+21}, "seebeck_coefficient_at_that_power_factor_microvolt_per_K": {"300 K": 193, "600 K": 239, "900 K": 278}, "gap_of_these_bands_eV": 6.43}, "structure": {"cell": {"a": 8.673, "c": 24.121}, "sites": [["Ba", "3a", 0, 0, 0], ["Zr", "6c", 0, 0, 0.1509], ["Zr", "6c", 0, 0, 0.3522], ["P", "18f", 0.0049, 0.2885, 0.7483], ["O", "18f", -0.0201, 0.1818, 0.8013], ["O", "18f", -0.0047, 0.8129, 0.9073], ["O", "18f", 0.0733, 0.223, 0.7002], ["O", "18f", 0.0573, 0.2194, 0.3989]], "relaxed_in": "r²SCAN", "starting_structure": "a measured one from the Crystallography Open Database"}, "ground_state": {"method": "r²SCAN", "program": "dft", "energy_above_hull_meV_per_atom": 0, "magnetic_order": "none"}, "notes_on_the_results": {"notes": ["The holes are so heavy that they may hop rather than move in bands, which the calculation assumes.", "The bands are r²SCAN's, corrected by a fit to HSE06's own levels at 23 k-points. Near the edges the fit misses a point that is left out of it by about 2 meV, on average.", "The bands have a gap of 6.43 eV.", "Within 0.3 eV of their top, the valence bands have maxima at the zone-boundary point k = (0, 0.5, 1) (one valley), at Γ (one valley, 0.02 eV lower), at Γ (one valley, 0.05 eV lower), at the zone-boundary point k = (0, 0, 1.5) (one valley, 0.14 eV lower) and further off at other points. Here k is in the reciprocal axes of the conventional cell. Valleys with a barrier of under 15 meV between them count as one. Where two bands cross, the interpolation can make the crossing look like a valley.", "The sums count the calculated bands' states within 1.2 eV of the band edges, with BoltzTraP2's limit on the Fermi function's argument (fd._FD_XMAX) set to 60. For the second set, our script finds the mean squared velocity at each energy in bins of 0.005 meV, on up to eight randomly shifted k-meshes.", "BoltzTraP2 interpolated the bands from 329 k-points that symmetry leaves distinct, and misses further points near the edges by about 1 meV. The crystal's lattice planes lie up to 8.0 Å apart, so each k-point near a band edge was put on a line of 16 across the zone, at right angles to those planes. As a check, the sums were repeated with lines of half as many, and with a Fourier series that is smoother from one line to the next, each time with other random shifts. That changes the given tables of Seebeck coefficients and conductivities by 2% or less, with a coefficient's size taken as at least 86 μV/K and at most 500.", "The highest power factor is sought among the dopings of 10¹⁷ to 10²¹ per cm³ that give the coefficient the carriers' own sign, and leave the Fermi level within 0.5 eV of the gap. At 600 and 900 K it is still rising at one of those limits."]}, "run_times": {"this_property": ["r²SCAN+SOC single point with band energies, 4 runs (35 atoms, 25 k-points): from 13 s (bands at 4 k-points) to 62 s (bands at 35 k-points) on 16 vCPUs (AMD EPYC), summing to 2.4 min.", "Gaussian-process model of a hybrid's correction to the bands, 3 runs: 1 to 2 s each on 4 vCPUs (AMD EPYC), summing to 4 s.", "HSE06+SOC single point with band energies, 4 runs (35 atoms, 2×2×2 k-mesh, light settings): from 44 s (bands at 1 k-point) to 2.5 min (bands at 6 k-points) on 32 vCPUs (AMD EPYC), summing to 7.3 min.", "r²SCAN+SOC single point with band energies, 5 runs (35 atoms, 25 k-points): from 73 s (bands at 60 k-points) to 6.5 min (bands at 61 k-points) on 16 vCPUs (Intel Xeon), summing to 17 min.", "BoltzTraP2, band interpolation and Boltzmann transport, 3 runs (35 atoms, 30 bands): from 49 s (165 irreducible k-points) to 52 s (329 irreducible k-points) on 4 vCPUs (AMD EPYC), summing to 2.5 min.", "BoltzTraP2, band interpolation and search for valleys (35 atoms, 30 bands, 34 irreducible k-points): 4 s on 4 vCPUs (AMD EPYC).", "Together these used 9.2 vCPU-hours."]}}